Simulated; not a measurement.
{"formula": "CaBi", "space_group": "P4/mmm", "property": "relaxed structure and formation energy", "method": {"name": "r²SCAN+rVV10", "program": "dft"}, "notes": ["The values with spin–orbit coupling rest on a further run, with no atom moved. All the others leave it out.", "The hull is built from a list of measured and predicted phases of these elements, in the same method. Most of those were relaxed by a learned potential and then loosely by DFT, which in a few left the potential's cell as it was.", "Without spin–orbit coupling, which lowers free atoms of Tl, Pb, Bi and Po, the cohesive energy is too high.", "The states at the Fermi level are averaged over about 0.1 eV.", "The formation energy is relative to fcc Ca and rhombohedral Bi."], "values": {"formation_energy_eV_per_atom": -0.863, "energy_above_hull_meV_per_atom": 74, "cohesive_energy_eV_per_atom": 3.24, "band_gap_eV": 0.0, "states_at_fermi_level_per_eV_per_atom": 0.32, "unenhanced_sommerfeld_coefficient_mJ_per_K2_per_mol_of_atoms": 0.76, "density_g_per_cm3": 6.85, "volume_Å3_per_atom": 30.17, "magnetic_order": "none", "formation_energy_with_spin_orbit_eV_per_atom": -0.859, "band_gap_with_spin_orbit_eV": 0.0, "states_at_fermi_level_with_spin_orbit_per_eV_per_atom": 0.33, "dimensions_of_bonding": 3, "is_polar": false, "nearest_neighbours_Å": {"Ca–Bi": 3.41}, "neighbours": {"Ca": "8 Bi at 3.41 Å and 4 Ca at 3.74 Å", "Bi": "8 Ca at 3.41 Å"}, "shortest_distances_of_other_pairs_Å": {"Bi–Bi": 3.74}, "lowest_mixture_of_other_formulas": [{"formula": "Ca11Bi10", "space_group": "I4/mmm", "share_of_atoms": 0.875, "formation_energy_eV_per_atom": -0.98, "structure_is_from": "the Materials Project"}, {"formula": "CaBi2", "space_group": "Cmcm", "share_of_atoms": 0.125, "formation_energy_eV_per_atom": -0.641, "structure_is_from": "the Materials Project"}], "energy_above_that_mixture_meV_per_atom": 74}, "structure": {"cell": {"a": 3.736, "c": 4.322}, "sites": [["Ca", "1a", 0, 0, 0], ["Bi", "1d", 0.5, 0.5, 0.5]], "relaxed_in": "r²SCAN+rVV10", "before_relaxation": {"source": "a calculated one from the Alexandria database", "space_group": "Pmmm", "cell": {"a": 3.59, "b": 4.004, "c": 4.352}, "sites": [["Ca", "1a", 0, 0, 0], ["Bi", "1h", 0.5, 0.5, 0.5]]}}, "notes_on_the_results": {"notes": ["DFT reaches this structure both by itself and after a learned potential has taken the relaxation's first steps. No distortion of lower symmetry was looked for, except any that an order of spins or orbitals brings, so the crystal may be unstable against one.", "The crystal's relaxation began in space group Pmmm with 2 atoms in the primitive cell, and ended within 0.03 Å of the higher symmetry of space group P4/mmm.", "Another structure of this formula, one built by analogy with a form of CaAs, in space group P6_3/mmc, lies 73 meV per atom below the crystal. That structure has a formation energy of −0.936 eV per atom and 34.2 Å³ per atom, and is listed with 4 atoms in its primitive cell. On its own mesh of k-points, that structure's gap is zero in r²SCAN+rVV10.", "No moments survive from a start with parallel spins."], "on_the_method": {"known_error": "On compounds with a large volume per atom in our tests, it missed measured formation enthalpies by 0.06 eV per atom and volumes by 1.7% on average. Its competing phases and elements may have used any of our builds. Put on one zero, their energies agreed within 0.13 meV per atom in nine of ten, but about one magnetic run in fifty ended in another state."}}, "run_times": {"relaxation_and_ground_state": ["The learned potential PET-MAD, first guess at the structure, which DFT may not use (2 atoms): 13 s on 4 vCPUs (AMD EPYC).", "r²SCAN+rVV10 single point, 4 runs (2 atoms): from 7 s (896 k-points, light settings) to 17 s (896 k-points, spin-polarised, light settings) on 4 vCPUs (Intel Xeon), summing to 40 s.", "r²SCAN+rVV10 relaxation, 5 runs (2 atoms): from 9 s (560 k-points, 4 steps) to 50 s (1,440 k-points, 8 steps) on 4 vCPUs (Intel Xeon), summing to 3.0 min.", "r²SCAN+rVV10 relaxation (2 atoms, 3,432 k-points, 10 steps): 20 s on 16 vCPUs (Intel Xeon).", "r²SCAN+rVV10 single point with band energies (2 atoms, 784 k-points, bands at 569 k-points): 23 s on 4 vCPUs (Intel Xeon).", "r²SCAN+rVV10 single point with density of states (2 atoms, 2,662 k-points): 39 s on 4 vCPUs (Intel Xeon).", "r²SCAN+rVV10+SOC single point with density of states (2 atoms, 2,662 k-points): 11 s on 16 vCPUs (Intel Xeon).", "Together these used 28 vCPU-minutes."]}}